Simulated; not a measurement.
{"formula": "Sc2Au8Ga", "space_group": "Immm", "property": "Mössbauer parameters", "of": {"nucleus": "197Au"}, "method": {"name": "r²SCAN", "program": "dft", "known_error": "Those of linear gold(I) were 11 to 38% too small, and those of square-planar gold(III) up to 1.9 mm/s off, most of all where the measured one is near zero."}, "notes": ["Spin–orbit coupling is left out, which can move the gradients at and beside Au. In our tests it moved some heavy elements' by next to nothing, and Bi's in Bi₂Se₃ by over half.", "The line was fitted to shifts from −1.47 to +2.45 mm/s, so one outside that range may be further off."], "structure": {"cell": {"a": 4.743, "b": 6.501, "c": 12.938}, "sites": [["Sc", "4i", 0, 0, 0.1988], ["Au", "4g", 0, 0.2204, 0], ["Au", "4j", 0.5, 0, 0.3247], ["Au", "8l", 0, 0.2826, 0.3679], ["Ga", "2c", 0.5, 0.5, 0]], "relaxed_in": "r²SCAN", "starting_structure": "a calculated one from the Alexandria database"}, "values": {"sites": {"Au1": {"isomer_shift_mm_per_s": null, "quadrupole_splitting_mm_per_s": -0.57, "Vzz_1e21_V_per_m2": -5.3, "asymmetry": 0.2, "Vzz_axis": "along c"}, "Au2": {"isomer_shift_mm_per_s": null, "quadrupole_splitting_mm_per_s": 1.66, "Vzz_1e21_V_per_m2": 15.7, "asymmetry": 0.0, "Vzz_axis": "along a"}, "Au3": {"isomer_shift_mm_per_s": null, "quadrupole_splitting_mm_per_s": 1.77, "Vzz_1e21_V_per_m2": 15.9, "asymmetry": 0.54, "Vzz_axis": "at 86° to its shortest bond (to Ga)"}}}, "ground_state": {"method": "r²SCAN", "program": "dft", "energy_above_hull_meV_per_atom": 63, "magnetic_order": "none"}, "notes_on_the_results": {"notes": ["The parameters are for atoms at rest. Velocities are for the γ ray of 77.3 keV. The splitting has the sign of eQVzz, for the ground level's tabulated quadrupole moment Q of +547 mb (Stone, IAEA, INDC(NDS)-0833, 2021). A site's number counts its element's sites in the structure's order.", "At Au1 the isomer shift comes out as +1.80 mm/s.", "At Au2 the isomer shift comes out as +1.74 mm/s.", "At Au3 the isomer shift comes out as +3.67 mm/s.", "By Löwdin's projections in the DFT code, Au1's d orbitals hold 9.70 electrons, and dxy + dx²−y² − (dxz + dyz)/2 − dz² is +0.03, with z along the axis of Vzz; Au2's d orbitals hold 9.68 electrons, and dxy + dx²−y² − (dxz + dyz)/2 − dz² is +0.01, with z along the axis of Vzz; Au3's d orbitals hold 9.65 electrons, and dxy + dx²−y² − (dxz + dyz)/2 − dz² is −0.05, with z along the axis of Vzz. These counts move charge from anions to cations, so they compare only between sites with like neighbours, and to about 0.03 electron. A positive imbalance makes Vzz more positive, but uneven p orbitals, which aren't counted, often outweigh it.", "The isomer shift is against a source in Pt, from the density at the nucleus by a straight line that is fitted to the measured shifts of 12 sites. It misses those by nearly a fifth of their range, so the shift isn't given as a value."]}, "run_times": {"this_property": ["r²SCAN single point with electric field gradients (11 atoms, 1,024 k-points): 66 s on 4 vCPUs (Intel Xeon).", "r²SCAN single point with electric field gradients on a coarser k-mesh as a check (11 atoms, 432 k-points): 79 s on 4 vCPUs (Intel Xeon).", "r²SCAN single point (11 atoms, 432 k-points): 59 s on 4 vCPUs (Intel Xeon).", "Together these used 14 vCPU-minutes."]}}